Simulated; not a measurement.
{"formula": "TlCaVBr6", "space_group": "C2/c", "property": "effective masses", "method": {"name": "r²SCAN+U+rVV10 without spin–orbit coupling or phonons, as the bare bands' conductivity masses, averaged over each edge's carriers at 300 K", "program": "The DFT code and BoltzTraP2 26.3.1"}, "notes": ["A carrier's mass is the harmonic mean over directions.", "The distance to the next band is the least at one k-point, among the states within 0.1 eV of the edge.", "A density-of-states mass is that of one band with both spins which would hold as many carriers.", "Spin–orbit coupling on its heavy atoms can change the masses markedly.", "The moments are held in their order, which a real crystal may have lost at 300 K. Another order, even of nearly the same energy, can halve or double a heavy mass.", "These masses can depend strongly on the U, and with the same U two codes differed by a quarter in one of our tests. Real carriers in such a crystal may hop as small polarons, which are left out.", "Coordinates of k are in the reciprocal axes of the conventional cell.", "The remaining notes are on the crystal's structure and ground state.", "The crystal's structure is within 0.1 Å of space group P-31c.", "In our tests on five chlorides and bromides, the gap in r²SCAN with a U was up to 1.5 eV too narrow.", "r²SCAN+U+rVV10 can choose the wrong magnetic order, or give one to a crystal that really has none.", "With a U, an order of the d orbitals can distort a crystal far more than it really does."], "caution": "Some of these results are doubtful; see the notes after them.", "structure": {"cell": {"a": 7.089, "b": 12.369, "c": 13.505, "beta": 90.35}, "sites": [["Tl", "4a", 0, 0, 0], ["Ca", "4e", 0, 0.3352, 0.25], ["V", "4e", 0, 0.6682, 0.25], ["Br", "8f", 0.1244, 0.4824, 0.8639], ["Br", "8f", 0.1611, 0.1935, 0.8628], ["Br", "8f", 0.2086, 0.1775, 0.3618]], "relaxed_in": "r²SCAN+U+rVV10 (U = 1 eV on V)", "starting_structure": "a calculated one from the Alexandria database"}, "values": {"electron_mass_mₑ": 3.3, "electron_masses_by_direction_mₑ": {"at 16° from [101]": 2.1, "at 18° from [10−1]": 4.3, "along b": 4.8}, "electron_density_of_states_mass_mₑ": 1.6, "effective_density_of_conduction_states_at_300_K_per_cm3": 5.2e+19, "conduction_bottom_at": "zone-boundary point k = (0, 1, 0)", "distance_to_the_next_conduction_band_of_its_spin_eV": 0.02, "distance_to_the_conduction_bottom_of_the_other_spin_eV": 1.25, "hole_mass_mₑ": 0.8, "hole_masses_by_direction_mₑ": {"at 14° from the normal to the ab plane": 0.72, "at 14° from a": 0.74, "along b": 0.99}, "hole_density_of_states_mass_mₑ": 0.7, "effective_density_of_valence_states_at_300_K_per_cm3": 1.5e+19, "valence_top_at": "Γ", "distance_to_the_next_valence_band_of_its_spin_eV": 0.27, "distance_to_the_valence_top_of_the_other_spin_eV": 0.0}, "ground_state": {"method": "r²SCAN+U+rVV10", "program": "dft", "energy_above_hull_meV_per_atom": 48, "magnetic_order": "ferromagnetic", "kind_of_order_is_decided_in_this_method": false}, "notes_on_the_results": {"notes": ["The gap of these bands, 1.06 eV, is well under HSE06's, 1.94, but HSE06 can overstate the gaps of such compounds, so either may be the nearer.", "The remaining notes are on the crystal's structure and ground state.", "The crystal's relaxation began in space group P-31c with 18 atoms in the primitive cell, and didn't keep that symmetry.", "The magnetic order is undecided, since the lowest states are too close to rank with confidence. The spins lie 7.1 Å or more apart and hardly couple, so they would be paramagnetic at all but the lowest temperatures.", "The gap depends on the order: in r²SCAN+U+rVV10 and on the same k-points, another state, with opposed spins and no net moment, has a gap that is 0.07 eV wider."], "on_the_method": {"known_error": "We have no test on magnets or on bands as narrow as its electrons', whose masses depend strongly on the functional and the U, and whose real carriers often hop as small polarons."}}, "run_times": {"this_property": ["r²SCAN+U+rVV10 single point with band energies, 6 runs (18 atoms, 80 k-points, spin-polarised): from 41 s (bands at 34 k-points) to 4.0 min (bands at 320 k-points) on 16 vCPUs (Intel Xeon), summing to 12 min.", "BoltzTraP2, band interpolation and Boltzmann transport (18 atoms, 8 bands, 541 irreducible k-points): 17 s on 4 vCPUs (Intel Xeon).", "Together these used 3.1 vCPU-hours."]}}